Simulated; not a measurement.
{"formula": "VMoSe2S2", "space_group": "P-6m2", "property": "orbital make-up of the electronic states", "method": {"name": "r²SCAN+rVV10, with Löwdin's projections of the states", "program": "our DFT code", "known_error": "In our tests on 61 crystals, our DFT code and VASP agreed within 0.05 eV on a centre and 1 point on a share nine times in ten, but another choice of orbitals often changes a share by 10 to 60% of itself, and typically moves a centre by 0.1 eV, or by 0.3 for an early metal's d and 0.7 for a metal's p."}, "notes": ["Our DFT code projects the states on free atoms' orbitals, made orthogonal by Löwdin's method, and our own script averages over energy, so counts and shares are approximate.", "A shell's centre is the mean energy of the middle 80% of its filled states, over all its element's atoms, and its marks are the means around their 10% and 90% points. Its count includes its share of the bonds, so a formally empty shell has one too.", "Energies are from the Fermi level, and states are counted down to −17 eV. A shell may have gaps between its marks, so its centre is a mean and needn't be a level. Weight in a distant band can pull a mark far out, and the centre too.", "Densities of states are of both spins, and are converged to about 5%, except beside narrow peaks and in dips. Those at the Fermi level are averaged over about 0.1 eV, so beside a steep edge they take in its tail.", "The rest of the states lies in shells that aren't named, such as most elements' outer s, or in no orbital, as between the atoms. Most metals' empty p shells aren't projected on, so their neighbours' counts and shares take in part of that weight.", "These states are calculated without spin–orbit coupling, which would split Se 4p.", "The remaining notes are on the crystal's structure and ground state.", "Without a U, r²SCAN+rVV10 can turn an insulating sulfide or selenide with moments into a metal, as r²SCAN did GaV₄S₈ in our tests, though most such metals had no gap in HSE06 either.", "r²SCAN+rVV10 can give a metal moments that are too large, or that the real one lacks, and can choose the wrong order."], "caution": "The crystal's structure or ground state is in some doubt; see the notes after the results.", "values": {"filled_shells": {"V 3d": {"electrons_per_atom": 3.7, "centre_eV": -2.86, "lower_mark_eV": -6.8, "upper_mark_eV": -1.1}, "Mo 4d": {"electrons_per_atom": 5.2, "centre_eV": -2.68, "lower_mark_eV": null, "upper_mark_eV": -0.5}, "Se 4p": {"electrons_per_atom": 4.2, "centre_eV": -3.19, "lower_mark_eV": -5.5, "upper_mark_eV": -1.0}, "S 3p": {"electrons_per_atom": 4.4, "centre_eV": -3.48, "lower_mark_eV": -5.6, "upper_mark_eV": -1.5}}, "states_at_the_fermi_level_per_eV_per_atom": 0.21, "mean_states_per_eV_per_atom_in_ranges_from_the_fermi_level": {"−1.5 to 0 eV": 0.56, "−0.3 to 0 eV": 0.2, "0 to 0.3 eV": 0.4, "0 to 1.5 eV": 0.31}, "shares_at_the_fermi_level_percent": {"V 3d": 55, "Mo 4d": 21, "S 3p": 10, "Se 4p": 8, "the rest": 6}, "states_at_the_fermi_level_per_eV_per_atom_of_its_element": {"V 3d": 0.69, "Mo 4d": 0.27, "Se 4p": 0.048, "S 3p": 0.066}}, "structure": {"cell": {"a": 3.249, "c": 12.573}, "sites": [["V", "1a", 0, 0, 0], ["Mo", "1d", "1/3", "2/3", 0.5], ["Se", "2g", 0, 0, 0.3667], ["S", "2h", "1/3", "2/3", 0.1163]], "relaxed_in": "r²SCAN+rVV10", "starting_structure": "a calculated one, made by putting other elements into a structure from the Materials Project or the Crystallography Open Database and relaxing it with the learned potential PET-OMat"}, "ground_state": {"method": "r²SCAN+rVV10", "program": "our DFT code", "energy_above_hull_meV_per_atom": 39, "magnetic_order": "ferromagnetic", "kind_of_order_is_decided_in_this_method": false}, "notes_on_the_results": {"notes": ["Part of Mo 4d lies far down, among the s bands, which pull its lower mark down to −7.3 eV, so that isn't given as a value.", "Within 1.5 eV of the Fermi level the density of states, per eV and atom and averaged over about 0.1 eV, is highest (0.98) at the lower end of that range. Within 1.5 eV of the Fermi level it is lowest (0.16) at +1.40 eV.", "The remaining notes are on the crystal's structure and ground state.", "The crystal's relaxation moved far from the starting structure.", "The crystal's relaxation began in space group Amm2 with 6 atoms in the primitive cell, and ended within 0.03 Å of the higher symmetry of space group P-6m2.", "The magnetic order is undecided, since the lowest states are too close to rank with confidence."]}, "run_times": {"this_property": ["Our DFT code, r²SCAN+rVV10 single point with density of states (6 atoms, 507 k-points, 3,174-point k-mesh for the density of states, spin-polarised): 83 s on 16 vCPUs (AMD EPYC)."]}}